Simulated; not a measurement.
{"formula": "Ba4FeIr2O10", "space_group": "Cmc2_1", "property": "orbital make-up of the electronic states", "method": {"name": "r²SCAN+U (U = 2.5 eV on Fe), with Löwdin's projections of the states", "program": "our DFT code", "known_error": "In our tests on eleven compounds of Cr to Ni, VASP's U, which acts on other orbitals than our DFT code's, gave the d states 1 to 9 points more of the valence edge, in one made the lowest empty state another band's, and moved the d states' centre up by up to 0.4 eV and the anion's p down by up to 0.6 in the five where those were compared, while another choice of orbitals often changes a share by 10 to 60% of itself."}, "notes": ["Our DFT code projects the states on free atoms' orbitals, made orthogonal by Löwdin's method, and our own script averages over energy, so counts and shares are approximate.", "A shell's centre is the mean energy of the middle 80% of its filled states, over all its element's atoms, and its marks are the means around their 10% and 90% points. Its count includes its share of the bonds, so a formally empty shell has one too.", "What a shell has below the lowest energy that is counted, as in the 2s bands of N, O and F, is left out, so its count can be short.", "Energies are from the Fermi level, and states are counted down to −12 eV, or −17 for Ba 5p. A shell may have gaps between its marks, so its centre is a mean and needn't be a level. Weight in a distant band can pull a mark far out, and the centre too.", "The U lowers the filled states of the shell that it acts on and raises the empty ones, so these figures depend on its size.", "Densities of states are of both spins, and are converged to about 5%, except beside narrow peaks and in dips. Those at the Fermi level are averaged over about 0.1 eV, so beside a steep edge they take in its tail.", "The rest of the states lies in shells that aren't named, such as most elements' outer s, or in no orbital, as between the atoms. Most metals' empty p shells aren't projected on, so their neighbours' counts and shares take in part of that weight.", "The empty d shell of Ba is projected on for the shares, and not for the counts.", "The d shell of Ba is wide enough to take in part of the neighbours' states, so its weight at the Fermi level can be too high.", "These states are calculated without spin–orbit coupling, which would split Ba 5p and Ir 5d.", "The remaining notes are on the crystal's structure and ground state.", "r²SCAN+U can choose the wrong magnetic order, or give one to a crystal that really has none."], "caution": "The crystal's structure or ground state is in some doubt; see the notes after the results.", "structure": {"cell": {"a": 5.795, "b": 13.365, "c": 13.094}, "sites": [["Ba", "4a", 0, 0.0067, 0], ["Ba", "4a", 0, 0.2133, 0.2405], ["Ba", "4a", 0, 0.2833, 0.522], ["Ba", "4a", 0, 0.4878, 0.7678], ["Fe", "4a", 0, 0.3892, 0.0393], ["Ir", "4a", 0, 0.1292, 0.7371], ["Ir", "4a", 0, 0.2465, 0.8853], ["O", "4a", 0, 0.0157, 0.2292], ["O", "4a", 0, 0.2091, 0.0309], ["O", "4a", 0, 0.2852, 0.734], ["O", "4a", 0, 0.4731, 0.5476], ["O", "8b", 0.2228, 0.3547, 0.9174], ["O", "8b", 0.2318, 0.1356, 0.8522], ["O", "8b", 0.243, 0.1342, 0.6341]], "relaxed_in": "r²SCAN+U (U = 2.5 eV on Fe)", "starting_structure": "a guess, made by putting other elements into another crystal's structure, and relaxing or resizing it with learned potentials"}, "values": {"filled_shells": {"Ba 5p": {"electrons_per_atom": 5.9, "centre_eV": -11.86, "lower_mark_eV": -12.3, "upper_mark_eV": -10.6}, "Fe 3d": {"electrons_per_atom": 5.7, "centre_eV": -5.82, "lower_mark_eV": -7.5, "upper_mark_eV": -2.0}, "Ir 5d": {"electrons_per_atom": 6.5, "centre_eV": -4.22, "lower_mark_eV": -7.1, "upper_mark_eV": -0.3}, "O 2p": {"electrons_per_atom": 5.1, "centre_eV": -3.37, "lower_mark_eV": -6.4, "upper_mark_eV": -1.2}}, "states_at_the_fermi_level_per_eV_per_atom": 0.23, "mean_states_per_eV_per_atom_in_ranges_from_the_fermi_level": {"−1.5 to 0 eV": 0.41, "−0.3 to 0 eV": 0.57, "0 to 0.3 eV": 0.17, "0 to 1.5 eV": 0.12}, "shares_at_the_fermi_level_percent": {"O 2p": 48, "Ir 5d": 45, "Ba 5d": 4, "Fe 3d": 1, "the rest": 2}, "states_at_the_fermi_level_per_eV_per_atom_of_its_element": {"Ba 5d": 0.037, "Fe 3d": 0.044, "Ir 5d": 0.87, "O 2p": 0.18}}, "ground_state": {"method": "r²SCAN+U", "program": "our DFT code", "energy_above_hull_meV_per_atom": 0, "magnetic_order": "ferromagnetic", "kind_of_order_is_decided_in_this_method": false}, "notes_on_the_results": {"notes": ["Within 1.5 eV of the Fermi level the density of states, per eV and atom and averaged over about 0.1 eV, is highest (0.85) at −0.35 eV. It stays above half of that from −0.53 to −0.08 eV. Within 1.5 eV of the Fermi level it is lowest (0.000) at +1.40 eV.", "The remaining notes are on the crystal's structure and ground state.", "The magnetic order is undecided, since the lowest states are too close to rank with confidence.", "The electrons with a U may settle in several states, and this is the lowest that a search found in this cell.", "The crystal comes out as a metal with its U, which suits insulators: a U favours moments, and an order of charges or orbitals that would open a gap can be missed.", "Spin–orbit coupling takes the ground state's density of states at the Fermi level from 0.23 to 0.37 per eV per atom."]}, "run_times": {"this_property": ["Our DFT code, r²SCAN+U single point with density of states, 2 runs (34 atoms, 147 k-points, 845-point k-mesh for the density of states, spin-polarised): 8.9 to 12 min each on 16 vCPUs (AMD EPYC).", "Of these, the runs added for the analysis of the shells (methods run: r²SCAN+U) used 3.3 vCPU-hours.", "Of these, the runs added for the analysis of the Fermi level (methods run: r²SCAN+U) used 2.4 vCPU-hours.", "A calculation may also rest on runs that weren't added for it."]}}